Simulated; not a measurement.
{"formula": "BaLaPd2Sb2", "space_group": "P-3m1", "property": "optical response and colour of a metal", "method": {"name": "r²SCAN+rVV10", "program": "dft", "known_error": "In our tests on 21 metals, its reflectance near 633 nm missed the measured one by 4 percentage points in the median, but by 19 to 28 in copper, TiN and AuAl₂, and in an earlier test by 38 in VN."}, "notes": ["The spectrum is that of independent particles, without local fields or spin–orbit coupling. The free electrons' damping isn't calculated, but taken as 0.1 eV. The transitions between bands are smeared by 0.1 eV, and their lifetimes, which would smooth peaks and dips, are left out.", "A reflectance is a flat surface's at normal incidence, and the colour is that of its mirror reflection in daylight. They and ε are means over polarisations. The film is free-standing and has that mean ε, and the sunlight is AM1.5G. The sphere is far smaller than the wavelength, and a value for a range is a mean over photon energy. The dip is the lowest clear local minimum from 390 to 750 nm, and its place is only rough.", "r²SCAN+rVV10 misplaces the f levels of La, so the transitions from or to them are unreliable.", "The lowest plasmon is taken as the first energy at which ε₁ rises through zero with an ε₂ under 2, or under 5 if that zero is sharp. The strongest peak of energy loss can lie far higher. Over 8 eV ε₁ often grazes zero, so the plasmon can be many eV wide, and another zero could have counted. Its energy hasn't been tested against measurement."], "structure": {"cell": {"a": 4.591, "c": 9.035}, "sites": [["Ba", "1a", 0, 0, 0], ["La", "1b", 0, 0, 0.5], ["Pd", "2d", "1/3", "2/3", 0.2753], ["Sb", "2d", "1/3", "2/3", 0.733]], "relaxed_in": "r²SCAN+rVV10", "starting_structure": "a calculated one from the Open Quantum Materials Database"}, "values": {"unscreened_plasma_energy_of_free_electrons_eV": 3.25, "least_unscreened_plasma_energy_over_polarisations_eV": 0.49, "polarisation_of_plasmon_and_onset": "across c", "lowest_plasmon_eV": 11.69, "interband_onset_eV": null, "reflectance_percent": {"450 nm": 30, "550 nm": 37, "633 nm": 47, "650 nm": 47}, "permittivity_at_633_nm": {"ε1": 0.27, "ε2": 12}, "dip_in_reflectance": {"wavelength_nm": 480, "reflectance_percent": 29}, "interband_ε2": {"0.5 eV": 23, "0.75 eV": 13, "1 eV": 6.8, "1.25 eV": 6.8, "1.5 eV": 16, "2 eV": 11, "3 eV": 8.5, "5 eV": 7.2}, "colour_CIELAB": {"L*": 68, "a*": 9, "b*": 11, "C*": 14}, "sunlight_absorbed_by_an_opaque_piece_percent": 55, "daylight_through_a_10_nm_film_percent": 45, "width_of_hyperbolic_range_eV": 0.13, "absorption_of_a_small_sphere_in_water_um2_per_um3": {"400 to 700 nm": 19, "700 to 1350 nm": 6.8}, "mean_interband_ε2_from_800_to_2500_nm": 12}, "ground_state": {"method": "r²SCAN+rVV10", "program": "dft", "energy_above_hull_meV_per_atom": 0, "magnetic_order": "none"}, "notes_on_the_results": {"notes": ["The free electrons' plasma energy is 3.25 eV (4.0 across c and 0.5 along c). The plasmon is given for light polarised across c, where the crystal conducts best. That polarisation's ε₁ first rises through zero at 1.18 eV, but with an ε₂ of 9.8 that is too damped to count as a plasmon. The lowest zero that is sharp, or has little loss, is the plasmon at 11.69 eV.", "Up to 8 eV, the mean ε₂ of the transitions between bands has local peaks of 23 at 0.6 eV, 20 at 1.6 eV and 9.3 at 3.5 eV. For light polarised across c, the ε₂ of the transitions between bands is already over 1 at 0.3 eV, the lowest energy that is looked at, so no onset is given. A clear window, in which it stays under 1 just above the plasmon, is looked for only where the plasmon lies under 5 eV.", "At 633 nm, by axis, ε is −2.6 + 11i across c and 6.1 + 14i along c. Depending on the polarisation, it reflects 50% across c and 42% along c, a contrast of 8 points.", "Between 0.5 and 5 eV, a small sphere of it in water absorbs with its most prominent peak at 2.24 eV, where its cross-section for each volume is 26 μm² per μm³ and ε is −0.41 + 5.9i for the polarisation that absorbs most. By 5 eV that cross-section has risen further, to 56. The sphere's plasmon needs ε₁ near −3.5 and a small ε₂.", "From 0.3 eV, the lowest energy that is looked at, to 0.43 eV the crystal is hyperbolic: ε₁ is negative for one polarisation and positive for another, and in both larger in size than ε₂. The loss matters least at 0.30 eV, where ε is −125 + 64i across c and 15 + 5.7i along c. Its upper end is set by the negative ε₁, and just beyond it ε is −42 + 44i across c."]}, "run_times": {"this_property": ["r²SCAN+rVV10 single point with independent-particle optics (6 atoms, 450 k-points, 117 bands, k·p interpolation between the k-points): 81 s on 4 vCPUs (AMD EPYC)."]}}